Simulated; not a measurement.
{"formula": "Tl5US5", "space_group": "C2/m", "property": "orbital make-up of the electronic states", "method": {"name": "r²SCAN+rVV10, with Löwdin's projections of the states", "program": "our DFT code", "known_error": "In our tests on 61 crystals, our DFT code and VASP agreed within 0.05 eV on a centre and 1 point on a share nine times in ten, but another choice of orbitals often changes a share by 10 to 60% of itself, and typically moves a centre by 0.1 eV, or by 0.3 for an early metal's d and 0.7 for a metal's p."}, "notes": ["Our DFT code projects the states on free atoms' orbitals, made orthogonal by Löwdin's method, and our own script averages over energy, so counts and shares are approximate.", "A shell's centre is the mean energy of the middle 80% of its filled states, over all its element's atoms, and its marks are the means around their 10% and 90% points. Its count includes its share of the bonds, so a formally empty shell has one too.", "Energies are from the valence-band top, and states are counted down to −12 eV, or −17 for Tl 6s, Tl 6p, U 6d and S 3p. A shell may have gaps between its marks, so its centre is a mean and needn't be a level. Weight in a distant band can pull a mark far out, and the centre too.", "In reality the 5f states of U are much changed by spin–orbit coupling and by correlation, which are left out, so their figures are only a rough guide.", "The shares of the highest filled and the lowest empty state are means over any states that are degenerate with them. Those within 0.3 eV can differ, since a flatter band nearby can outweigh that state.", "The rest of the states lies in shells that aren't named, such as most elements' outer s, or in no orbital, as between the atoms. Most metals' empty p shells aren't projected on, so their neighbours' counts and shares take in part of that weight.", "The d shell of U is wide enough to take in part of the neighbours' states, so its weight in the filled states can be too high.", "These states are calculated without spin–orbit coupling, which would split Tl 6p.", "The remaining notes are on the crystal's structure and ground state.", "A partly filled 5f shell has several states in r²SCAN, and a calculation can end in one that is up to 0.1 eV per atom above the lowest, with another gap and another ranking of the magnetic orders.", "The ground state's moments on uranium are the spins alone, without the orbital moments that spin–orbit coupling brings. The real moments on uranium, and their order, may be quite different, or they may vanish.", "r²SCAN puts the filled 5f levels of uranium too high and the empty ones too low, so the real gap may be much wider than r²SCAN's.", "With spin–orbit coupling a gap in r²SCAN+rVV10 is usually too narrow, so it needn't be nearer the real one than the gap without.", "r²SCAN+rVV10 can choose the wrong magnetic order, or give one to a crystal that really has none."], "structure": {"cell": {"a": 13.649, "b": 5.704, "c": 8.885, "beta": 114.55}, "sites": [["Tl", "2a", 0, 0, 0], ["Tl", "4i", 0.2932, 0, 0.1955], ["Tl", "4i", 0.3581, 0, 0.7095], ["U", "2c", 0, 0, 0.5], ["S", "2d", 0, 0.5, 0.5], ["S", "4i", 0.1353, 0, 0.8013], ["S", "4i", 0.1579, 0, 0.4095]], "relaxed_in": "r²SCAN+rVV10", "starting_structure": "a calculated one from the Alexandria database"}, "values": {"filled_shells": {"Tl 6s": {"electrons_per_atom": 1.8, "centre_eV": -4.29, "lower_mark_eV": -6.1, "upper_mark_eV": -0.7}, "Tl 6p": {"electrons_per_atom": 1.0, "centre_eV": null, "lower_mark_eV": null, "upper_mark_eV": -1.1}, "U 6d": {"electrons_per_atom": 2.6, "centre_eV": null, "lower_mark_eV": null, "upper_mark_eV": -1.1}, "U 5f": {"electrons_per_atom": 2.8, "centre_eV": -0.72, "lower_mark_eV": -2.3, "upper_mark_eV": 0.0}, "S 3p": {"electrons_per_atom": 4.5, "centre_eV": -1.97, "lower_mark_eV": -4.4, "upper_mark_eV": -0.6}}, "shares_within_0.3_eV_of_the_valence_band_top_percent": {"U 5f": 49, "S 3p": 32, "Tl 6s": 14, "U 6d": 2, "Tl 6p": 2, "the rest": 2}, "shares_within_0.3_eV_of_the_conduction_band_bottom_percent": {"U 5f": 74, "S 3p": 13, "Tl 6p": 7, "Tl 6s": 1, "U 6d": 1, "the rest": 3}, "shares_of_the_highest_filled_state_percent": {"U 5f": 77, "S 3p": 14, "Tl 6s": 7, "Tl 6p": 1, "the rest": 1}, "shares_of_the_lowest_empty_state_percent": {"U 5f": 79, "S 3p": 10, "Tl 6p": 5, "U 6d": 2, "Tl 6s": 1, "the rest": 3}}, "ground_state": {"method": "r²SCAN+rVV10", "program": "our DFT code", "energy_above_hull_meV_per_atom": 52, "magnetic_order": "antiferromagnetic"}, "notes_on_the_results": {"notes": ["Part of Tl 6p lies far down, among the s bands, which pull its lower mark down to −11.9 eV, and can pull its centre too, which comes out at −3.95 eV, so neither is given as a value.", "Part of U 6d lies far down, among the s bands, which pull its lower mark down to −12.3 eV, and can pull its centre too, which comes out at −4.47 eV, so neither is given as a value."]}, "run_times": {"this_property": ["Our DFT code, r²SCAN+rVV10 single point with density of states (22 atoms, 36 k-points, 336-point k-mesh for the density of states, spin-polarised): 9.2 min on 16 vCPUs (Intel Xeon)."]}}